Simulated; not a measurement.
{"material": "amorphous SiO₂/largely crystalline HfO₂ with an oxide layer of Ta, at 10.9×10¹⁴ cations/cm²", "family": "thinner and thicker dipole layers between amorphous silica and largely crystalline hafnia", "design": {"dopant": "Ta", "codopant": null, "share": 50, "cations": 12}, "added_cations_1e14_per_cm2": {"Ta": 10.88}, "method": "Learned potentials made this structure. NEP89 quenched the two films, and PET-MAD relaxed them, and then, with every mass set to 25 u, melted the middle of the stack at 5000 K, held it at 3200 K for 4.5 ps, cooled it to 1400 K in 9 ps and then to 100 K, and relaxed it. r²SCAN at 500 eV (PAW, Γ point, dipole correction) then relaxed it for up to 12 steps, towards 0.12 eV/Å. Atoms tagged 0 stayed where the potentials put them, and those tagged 2 moved as one body. The undoped stacks' and crystalline oxides' values were calculated beforehand in the DFT code, with the same PAW files. A threshold shift is the vacuum step of a blank, which is the same stack with a layer of HfO₂, less this stack's. The blank's layer has as many cations as this one. What HSE06 adds to the blank is taken from a blank with eight. No cell was tested for whether bonds still join the silica to the hafnia.", "check_against_measurements": "At this dose the method failed its check. With La, Al and Y, mean shifts from the blank were 0.37 V off, where predicting no shift gives 0.29, though the three came out in the measured order. From the stack with no layer, which wasn't the check's zero, they were 0.20 V off. The measured values were interpolated or scaled from other doses, and the other elements and quantities are unchecked at this one. Measured with Ta alone, in other stacks: about +0.1 V from a cap of unknown dose (Sato et al., VLSI Symposium 2008).", "limits": "There is no silicon channel, gate metal or fixed charge, and the layer was put at the interface by hand. The potentials have no explicit long-range electrostatics. PET-MAD's energies favour large dipoles more than r²SCAN's do, so it probably exaggerates differences between layers. The slab's free faces can set its gap. The melt's height is fixed by an assumed volume for each oxide, which the added thickness mostly repeats.", "note": "This is one small glass. Its step scatters from glass to glass by 0.6 to 1.2 V, depending on the layer, so only the mean of many is a prediction. A state's shares are as the DFT code divides it among the atoms, and another division would give other shares.", "zero_of_the_shifts": "The blank only adds HfO₂ to HfO₂, which should shift nothing, yet its vacuum step lies 0.41 ± 0.05 V from that of the stack with no layer, for an unknown cause. So the zero of these shifts is unsure by about that much, and those from the blank were mostly more negative than the measured ones. This layer's mean shift is negative from the blank and positive from the stack with no layer, so the calculation doesn't show which way it moves a threshold.", "threshold_shift_of_all_cells_V": {"mean": -0.365, "standard_error": 0.061, "cells": 128, "mean_from_the_stack_with_no_layer": 0.045}, "r2SCAN": {"vacuum_step_hafnia_less_silica_eV": -0.942, "slab_gap_eV": 3.328, "highest_filled_state_shares": {"O": 0.95, "Si": 0.0, "Hf": 0.05, "Ta": 0.0}, "lowest_empty_state_shares": {"O": 0.34, "Si": 0.01, "Hf": 0.01, "Ta": 0.64}, "threshold_shift_V": -0.834, "largest_force_left_eV_per_angstrom": 0.101, "dopants": {"Ta": {"effective_coordination_number": 4.97, "oxygen_bond_angstrom": 1.926, "share_of_its_oxygens_on_Si": 0.22, "share_of_its_oxygens_on_Hf": 0.3}}, "Si_O_Si_bridges": 43, "oxygens_on_one_Si": 10, "O_O_bonds": 0}, "structure_from_the_learned_potentials": {"cell_angstrom": [10.5, 10.5, 31.0], "elements": "O Si O Si O O O O O O Si O Si O O O O Si O Si O O O Si O O Si O O O O Si Si Si O O Si O Si O O O O O O O Si Si Si O Si O Si Si O Si O O O O Si O Si Si O O O O O O Si O O Hf O O O O O O O Hf O O Hf O O Hf Hf Hf Hf O O O O O Hf O O O O O Hf O Hf Hf Hf O Hf O Hf Hf O O O Hf O Hf Hf O O O O Hf O O O O O O Hf O O Hf O O Hf O O Hf Hf O O O Ta Ta O O O Ta O O Ta O O O O O O Ta O O O O Ta O O O O O O O Ta Ta O O Ta O Ta O O O O Ta O Ta", "tags": "100011000101101101011011100110011111000111001110001001111000010000000100112112122211122211122211212112212121122112112112212212222112221121122211111111111111111111111111111111111111111111", "positions_angstrom": [[1.108, 3.421, 9.86], [8.499, 0.38, 6.256], [6.005, 5.307, 7.848], [9.253, 5.872, 6.791], [7.472, 2.468, 11.679], [7.145, 3.744, 9.466], [2.183, 1.842, 8.037], [8.112, 10.235, 7.699], [0.698, 2.908, 6.116], [6.076, 9.226, 9.442], [9.8, 2.844, 6.963], [8.202, 7.223, 10.461], [0.988, 1.995, 9.121], [5.594, 0.103, 7.23], [0.924, 4.072, 12.359], [9.051, 0.386, 10.949], [1.512, 9.627, 7.705], [5.74, 9.313, 11.049], [10.091, 1.973, 8.3], [9.56, 7.22, 9.594], [4.456, 3.986, 9.718], [7.318, 10.379, 5.244], [6.916, 1.092, 9.478], [3.736, 4.744, 10.954], [6.638, 10.446, 11.792], [7.854, 5.862, 5.958], [1.434, 7.113, 5.942], [0.747, 9.755, 12.047], [2.771, 8.091, 9.656], [1.994, 0.681, 5.676], [9.397, 4.352, 7.33], [10.073, 1.97, 15.601], [10.428, 10.095, 10.678], [0.437, 4.585, 10.825], [5.781, 5.186, 14.293], [4.198, 9.797, 11.375], [5.011, 2.874, 6.041], [5.503, 6.865, 5.741], [4.252, 7.87, 5.748], [6.101, 7.894, 11.741], [1.299, 1.333, 19.511], [0.978, 0.661, 10.024], [9.069, 6.907, 8.054], [4.816, 9.271, 5.033], [10.193, 8.724, 9.81], [4.35, 6.271, 11.016], [7.77, 3.9, 10.942], [2.5, 8.381, 8.097], [2.096, 2.129, 6.432], [8.59, 2.023, 6.234], [2.904, 7.055, 10.911], [5.71, 4.23, 5.46], [5.738, 3.947, 8.724], [7.264, 6.76, 11.658], [6.931, 5.169, 11.561], [7.555, 1.009, 10.978], [0.047, 6.087, 10.179], [1.685, 7.072, 7.561], [0.053, 6.23, 5.823], [9.991, 10.393, 5.95], [1.025, 9.971, 6.175], [3.549, 3.859, 12.254], [6.66, 10.376, 8.411], [6.28, 5.552, 6.247], [3.852, 8.416, 7.215], [5.303, 1.534, 5.159], [3.381, 3.003, 6.007], [5.571, 2.79, 7.586], [1.128, 8.597, 5.347], [9.532, 3.461, 15.931], [5.718, 0.02, 5.606], [2.946, 6.941, 5.256], [9.874, 9.464, 17.01], [8.027, 10.05, 16.344], [6.43, 9.228, 24.148], [7.999, 6.839, 13.13], [1.203, 5.317, 22.303], [6.427, 3.981, 24.149], [9.614, 0.123, 19.925], [8.18, 3.655, 25.96], [8.18, 8.906, 25.96], [4.678, 5.096, 24.442], [0.603, 4.467, 18.023], [1.185, 0.214, 22.259], [10.019, 1.391, 21.709], [9.928, 9.229, 24.144], [1.186, 1.213, 25.907], [8.178, 10.344, 24.434], [1.108, 4.112, 20.584], [2.852, 1.377, 21.817], [8.246, 4.168, 20.553], [9.932, 1.255, 23.953], [4.68, 1.213, 25.907], [2.926, 3.982, 24.15], [6.29, 2.804, 19.99], [1.292, 2.7, 21.99], [4.68, 10.343, 24.435], [2.356, 6.59, 17.439], [1.177, 3.653, 25.967], [6.36, 8.089, 20.352], [8.156, 7.941, 22.141], [6.429, 6.505, 23.958], [2.928, 7.759, 25.539], [8.158, 5.388, 22.268], [2.928, 2.506, 25.534], [4.663, 4.16, 20.748], [9.929, 2.509, 25.535], [4.574, 7.855, 22.144], [2.824, 6.757, 21.847], [1.174, 8.906, 25.961], [1.179, 5.094, 24.442], [9.956, 6.843, 21.849], [6.393, 0.118, 20.39], [2.931, 1.259, 23.947], [8.261, 0.137, 22.219], [4.801, 9.317, 20.777], [4.674, 3.653, 25.963], [6.444, 6.718, 21.869], [8.027, 9.303, 20.576], [9.932, 3.978, 24.148], [8.172, 1.216, 25.904], [4.68, 2.622, 22.049], [1.185, 6.466, 25.911], [1.178, 10.345, 24.434], [1.194, 7.818, 21.782], [2.933, 6.509, 23.955], [2.927, 9.234, 24.152], [9.928, 6.505, 23.957], [8.181, 6.465, 25.913], [8.116, 3.684, 18.389], [6.428, 1.516, 21.849], [6.427, 1.256, 23.948], [4.68, 8.903, 25.96], [6.43, 7.757, 25.539], [2.926, 5.31, 20.359], [8.079, 2.662, 21.925], [9.929, 7.761, 25.536], [9.918, 2.916, 20.341], [4.669, 5.348, 22.346], [6.427, 2.508, 25.532], [8.181, 5.095, 24.44], [4.679, 6.462, 25.917], [3.513, 0.276, 20.136], [4.664, 0.084, 22.364], [4.668, 9.216, 15.36], [2.139, 4.673, 16.864], [0.81, 8.584, 18.693], [10.15, 6.578, 16.79], [2.602, 2.856, 17.333], [7.098, 6.684, 14.748], [9.988, 5.364, 20.452], [4.916, 1.525, 18.078], [2.615, 9.918, 12.438], [2.226, 5.496, 10.683], [3.135, 2.857, 20.02], [9.462, 7.889, 20.078], [3.396, 8.013, 19.83], [2.547, 7.907, 12.209], [7.76, 0.926, 17.841], [5.031, 3.914, 15.385], [3.23, 9.754, 14.237], [0.781, 2.104, 14.52], [7.792, 8.176, 15.61], [6.359, 5.269, 20.414], [6.702, 2.341, 18.115], [3.796, 2.806, 14.588], [0.109, 1.45, 17.08], [6.045, 10.369, 15.604], [7.864, 5.449, 15.884], [4.152, 4.855, 16.71], [5.365, 7.69, 14.659], [9.346, 4.1, 10.946], [2.106, 3.047, 13.442], [3.086, 1.501, 18.574], [1.82, 4.5, 15.091], [6.356, 2.996, 16.339], [9.251, 4.922, 17.173], [7.852, 8.887, 18.282], [9.365, 7.763, 18.179], [2.45, 1.33, 12.594], [8.921, 0.905, 15.195], [4.144, 8.701, 17.054], [8.393, 6.128, 18.461], [2.61, 8.249, 18.188], [2.297, 10.318, 17.738], [0.337, 0.128, 18.381]]}, "structure_after_r2SCAN": {"cell_angstrom": [10.5, 10.5, 31.0], "elements": "O Si O Si O O O O O O Si O Si O O O O Si O Si O O O Si O O Si O O O O Si Si Si O O Si O Si O O O O O O O Si Si Si O Si O Si Si O Si O O O O Si O Si Si O O O O O O Si O O Hf O O O O O O O Hf O O Hf O O Hf Hf Hf Hf O O O O O Hf O O O O O Hf O Hf Hf Hf O Hf O Hf Hf O O O Hf O Hf Hf O O O O Hf O O O O O O Hf O O Hf O O Hf O O Hf Hf O O O Ta Ta O O O Ta O O Ta O O O O O O Ta O O O O Ta O O O O O O O Ta Ta O O Ta O Ta O O O O Ta O Ta", "tags": "100011000101101101011011100110011111000111001110001001111000010000000100112112122211122211122211212112212121122112112112212212222112221121122211111111111111111111111111111111111111111111", "positions_angstrom": [[1.122, 3.418, 9.852], [8.499, 0.38, 6.256], [6.005, 5.307, 7.848], [9.253, 5.872, 6.791], [7.498, 2.461, 11.662], [7.151, 3.728, 9.45], [2.183, 1.842, 8.037], [8.112, 10.235, 7.699], [0.698, 2.908, 6.116], [6.088, 9.219, 9.438], [9.8, 2.844, 6.963], [8.207, 7.243, 10.434], [0.989, 1.991, 9.12], [5.594, 0.103, 7.23], [0.948, 4.068, 12.345], [9.06, 0.371, 10.933], [1.512, 9.627, 7.705], [5.76, 9.304, 11.045], [10.091, 1.973, 8.3], [9.574, 7.223, 9.587], [4.455, 3.994, 9.705], [7.318, 10.379, 5.244], [6.911, 1.089, 9.477], [3.75, 4.765, 10.937], [6.659, 10.435, 11.786], [7.854, 5.862, 5.958], [1.434, 7.113, 5.942], [0.756, 9.768, 12.061], [2.77, 8.101, 9.652], [1.994, 0.681, 5.676], [9.397, 4.352, 7.33], [10.118, 1.997, 15.55], [10.445, 10.089, 10.684], [0.457, 4.584, 10.82], [5.828, 5.204, 14.223], [4.218, 9.778, 11.365], [5.011, 2.874, 6.041], [5.503, 6.865, 5.741], [4.252, 7.87, 5.748], [6.126, 7.887, 11.743], [1.36, 1.358, 19.435], [0.99, 0.651, 10.018], [9.069, 6.907, 8.054], [4.816, 9.271, 5.033], [10.222, 8.718, 9.813], [4.36, 6.291, 10.987], [7.789, 3.89, 10.92], [2.5, 8.381, 8.097], [2.096, 2.129, 6.432], [8.59, 2.023, 6.234], [2.906, 7.061, 10.901], [5.71, 4.23, 5.46], [5.738, 3.947, 8.724], [7.29, 6.755, 11.634], [6.949, 5.169, 11.515], [7.567, 1.0, 10.968], [0.051, 6.086, 10.176], [1.685, 7.072, 7.561], [0.053, 6.23, 5.823], [9.991, 10.393, 5.95], [1.025, 9.971, 6.175], [3.589, 3.888, 12.243], [6.66, 10.376, 8.411], [6.28, 5.552, 6.247], [3.852, 8.416, 7.215], [5.303, 1.534, 5.159], [3.381, 3.003, 6.007], [5.571, 2.79, 7.586], [1.128, 8.597, 5.347], [9.583, 3.497, 15.842], [5.718, 0.02, 5.606], [2.946, 6.941, 5.256], [9.92, 9.501, 16.942], [8.076, 10.075, 16.272], [6.51, 9.254, 24.08], [8.068, 6.813, 13.076], [1.279, 5.34, 22.231], [6.508, 4.007, 24.081], [9.681, 0.139, 19.864], [8.26, 3.681, 25.892], [8.26, 8.932, 25.893], [4.758, 5.122, 24.375], [0.664, 4.514, 17.946], [1.269, 0.234, 22.185], [10.107, 1.402, 21.653], [10.009, 9.255, 24.076], [1.266, 1.239, 25.84], [8.258, 10.37, 24.366], [1.188, 4.126, 20.524], [2.938, 1.39, 21.754], [8.333, 4.176, 20.5], [10.012, 1.281, 23.885], [4.76, 1.239, 25.839], [3.006, 4.008, 24.082], [6.366, 2.809, 19.934], [1.387, 2.715, 21.92], [4.76, 10.369, 24.367], [2.419, 6.637, 17.372], [1.257, 3.679, 25.9], [6.449, 8.1, 20.296], [8.245, 7.961, 22.089], [6.509, 6.531, 23.89], [3.008, 7.785, 25.471], [8.242, 5.409, 22.193], [3.008, 2.532, 25.467], [4.74, 4.175, 20.689], [10.009, 2.535, 25.468], [4.652, 7.879, 22.071], [2.904, 6.774, 21.78], [1.255, 8.932, 25.894], [1.259, 5.12, 24.374], [10.043, 6.85, 21.784], [6.482, 0.125, 20.334], [3.012, 1.285, 23.879], [8.347, 0.157, 22.157], [4.882, 9.33, 20.707], [4.755, 3.679, 25.895], [6.524, 6.732, 21.803], [8.112, 9.316, 20.534], [10.012, 4.004, 24.08], [8.252, 1.242, 25.837], [4.761, 2.65, 21.991], [1.265, 6.492, 25.843], [1.258, 10.371, 24.366], [1.274, 7.835, 21.71], [3.014, 6.535, 23.887], [3.008, 9.26, 24.085], [10.009, 6.531, 23.89], [8.261, 6.491, 25.845], [8.202, 3.697, 18.325], [6.504, 1.532, 21.79], [6.507, 1.282, 23.881], [4.76, 8.929, 25.893], [6.51, 7.783, 25.472], [3.003, 5.321, 20.283], [8.141, 2.688, 21.871], [10.009, 7.787, 25.469], [9.997, 2.922, 20.294], [4.742, 5.374, 22.27], [6.507, 2.534, 25.465], [8.261, 5.121, 24.372], [4.759, 6.488, 25.849], [3.592, 0.292, 20.061], [4.745, 0.103, 22.287], [4.717, 9.236, 15.337], [2.207, 4.727, 16.791], [0.866, 8.628, 18.617], [10.197, 6.611, 16.707], [2.666, 2.929, 17.305], [7.154, 6.7, 14.698], [10.068, 5.373, 20.379], [4.973, 1.559, 18.01], [2.637, 9.911, 12.435], [2.234, 5.505, 10.674], [3.214, 2.861, 19.968], [9.53, 7.887, 20.005], [3.446, 8.026, 19.772], [2.535, 7.901, 12.198], [7.812, 0.939, 17.78], [5.092, 3.935, 15.328], [3.246, 9.741, 14.219], [0.852, 2.103, 14.495], [7.879, 8.204, 15.513], [6.439, 5.276, 20.354], [6.768, 2.363, 18.06], [3.845, 2.812, 14.551], [0.152, 1.492, 17.026], [6.102, 10.381, 15.521], [7.892, 5.474, 15.849], [4.214, 4.895, 16.637], [5.416, 7.689, 14.686], [9.362, 4.097, 10.928], [2.16, 3.047, 13.419], [3.144, 1.535, 18.514], [1.883, 4.544, 15.02], [6.414, 3.026, 16.291], [9.319, 4.944, 17.108], [7.894, 8.896, 18.187], [9.414, 7.789, 18.108], [2.496, 1.337, 12.553], [8.976, 0.931, 15.129], [4.232, 8.765, 17.055], [8.458, 6.149, 18.391], [2.674, 8.292, 18.134], [2.352, 10.36, 17.666], [0.389, 0.151, 18.313]]}, "run_times": ["melt and quench of 2 cells with the learned potential PET-MAD, 64 runs (186 atoms): 2,757 to 5,511 s each on 4 vCPUs (AMD EPYC, Intel Xeon).", "r²SCAN relaxation, 128 runs (186 atoms): 140 to 1,916 s each on 16 vCPUs (AMD EPYC, Intel Xeon).", "HSE06 single point, 4 runs (186 atoms): 699 to 1,373 s each on 16 vCPUs (AMD EPYC, Intel Xeon)."]}